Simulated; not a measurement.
{"formula": "Ca5Al2Si2N8", "space_group": "Pbcn", "property": "relaxed structure and formation energy", "method": {"name": "r²SCAN", "program": "dft", "known_error": "On compounds other than oxides and halides in our tests, it missed measured formation enthalpies by 0.06 eV per atom and volumes by 1.6% on average. Its competing phases and elements may have used any of our builds. Put on one zero, their energies agreed within 0.13 meV per atom in nine of ten, but about one magnetic run in fifty ended in another state."}, "notes": ["A learned potential took the relaxation's first steps, and DFT finished it. No distortion of lower symmetry was looked for, except any that an order of spins or orbitals brings, so the crystal may be unstable against one.", "The hull is built from a list of measured and predicted phases of these elements, in the same method. Most of those were relaxed by a learned potential and then loosely by DFT, which in a few left the potential's cell as it was.", "A label such as Ca1 counts that element's sites, in the structure's order.", "The formation energy is relative to fcc Ca, fcc Al, diamond Si and N₂ molecules.", "Our list of phases has no other structure of this formula, so none was compared.", "The gap in r²SCAN is typically 20 to 30% too narrow, by our tests."], "structure": {"cell": {"a": 9.225, "b": 6.141, "c": 15.448}, "sites": [["Ca", "4c", 0, 0.1384, 0.25], ["Ca", "8d", 0.141, 0.1259, 0.5748], ["Ca", "8d", 0.1976, 0.1698, 0.8964], ["Al", "8d", 0.1451, 0.411, 0.737], ["Si", "8d", 0.0065, 0.4064, 0.4294], ["N", "8d", 0.0188, 0.4275, 0.8385], ["N", "8d", 0.0466, 0.1409, 0.4097], ["N", "8d", 0.1409, 0.4858, 0.0052], ["N", "8d", 0.2242, 0.1362, 0.7328]], "relaxed_in": "r²SCAN", "before_relaxation": {"source": "a calculated one from the Materials Project", "space_group": "Pbcn", "cell": {"a": 9.295, "b": 6.178, "c": 15.565}, "sites": [["Ca", "4c", 0, 0.1347, 0.25], ["Ca", "8d", 0.1409, 0.126, 0.5747], ["Ca", "8d", 0.1982, 0.1711, 0.896], ["Al", "8d", 0.1452, 0.4114, 0.7365], ["Si", "8d", 0.0064, 0.4053, 0.4295], ["N", "8d", 0.0196, 0.4279, 0.8386], ["N", "8d", 0.047, 0.1391, 0.4094], ["N", "8d", 0.1409, 0.4864, 0.0054], ["N", "8d", 0.2223, 0.1346, 0.732]]}}, "values": {"formation_energy_eV_per_atom": -1.426, "energy_above_hull_meV_per_atom": 0, "cohesive_energy_eV_per_atom": 5.26, "band_gap_eV": 3.21, "gap_is_direct": true, "least_direct_gap_eV": 3.21, "density_g_per_cm3": 3.21, "volume_Å3_per_atom": 12.87, "magnetic_order": "none", "dimensions_of_bonding": 3, "is_polar": false, "nearest_neighbours_Å": {"Si–N": 1.7, "Al–N": 1.84, "Ca–N": 2.37}, "neighbours": {"Ca1": "8 N at 2.50 to 3.00 Å", "Ca2": "6 N at 2.38 to 2.72 Å", "Ca3": "6 N at 2.37 to 2.64 Å [1 more N at 3.14 Å]", "Al": "4 N (2 at 1.84, 1 at 1.91 and 1 at 1.96 Å) and 1 Al at 2.71 Å [AlN₄ tetrahedron, angles 91 to 117°]", "Si": "4 N at 1.70 to 1.83 Å and 1 Si at 2.47 Å [SiN₄ tetrahedron, angles 93 to 122°]", "N1": "1 Si at 1.74 Å, 2 Al at 1.91 and 1.96 Å and 3 Ca (1 at 2.45, 1 at 2.72 and 1 at 3.00 Å)", "N2": "1 Si at 1.70 Å and 5 Ca at 2.37 to 2.70 Å", "N3": "2 Si at 1.76 and 1.83 Å (87° apart) and 4 Ca (1 at 2.38, 1 at 2.51 and 2 at 2.62 Å)", "N4": "2 Al at 1.84 Å (162° apart) and 4 Ca at 2.55 to 2.91 Å"}, "shortest_distances_of_other_pairs_Å": {"Ca–Si": 2.82, "Ca–Al": 2.91, "Al–Si": 3.13, "Ca–Ca": 3.17}, "lowest_mixture_of_other_formulas": [{"formula": "Ca5Si2N6", "space_group": "C2/c", "share_of_atoms": 0.765, "formation_energy_eV_per_atom": -1.348, "structure_is_from": "the Materials Project"}, {"formula": "AlN", "space_group": "P6_3mc", "share_of_atoms": 0.235, "formation_energy_eV_per_atom": -1.631, "structure_is_from": "the Materials Project"}], "energy_above_that_mixture_meV_per_atom": -12}, "notes_on_the_results": {"notes": ["Through its 8 N, Ca1 shares faces with 2 Al, edges with 6 Ca, 2 Al and 2 Si, and corners with 12 Ca and 2 Al. Through its 6 N, Ca2 shares a face with 1 Ca, edges with 4 Ca, 1 Al and 2 Si, and corners with 8 Ca (Ca–N–Ca 94 to 171°), 2 Al and 3 Si. Through its 6 N, Ca3 shares a face with 1 Ca, edges with 6 Ca, 1 Al and 2 Si, and corners with 4 Ca (Ca–N–Ca 141 to 163°), 2 Al and 3 Si. Through its 4 N, Al shares a face with 1 Ca, edges with 3 Ca and 1 Al, and corners with 5 Ca, 2 Al (Al–N–Al 162°) and 2 Si. Through its 4 N, Si shares edges with 5 Ca and 1 Si, and corners with 6 Ca and 2 Al.", "The relaxed crystal is itself among the listed phases, one from the Materials Project, and the Materials Project or the COD lists a sample in its space group.", "No moments survive from a start with parallel spins.", "The band gap is direct, at Γ."]}, "run_times": {"relaxation_and_ground_state": ["The learned potential PET-MAD, first guess at the structure, which DFT may not use (68 atoms): 13 s on 4 vCPUs (Intel Xeon).", "r²SCAN single point, 2 runs (68 atoms): 24 s (12 k-points, spin-polarised) and 27 s (48 k-points) on 16 vCPUs (AMD EPYC).", "r²SCAN relaxation (68 atoms, 12 k-points, 5 steps): 20 s on 16 vCPUs (AMD EPYC).", "r²SCAN single point with band energies, 2 runs (68 atoms, 12 k-points): 15 s (bands at 4 k-points) and 41 s (bands at 39 k-points) on 16 vCPUs (AMD EPYC).", "Together these used 35 vCPU-minutes."]}}